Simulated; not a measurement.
{"formula": "Rh2BiSb", "space_group": "P-6m2", "property": "orbital make-up of the electronic states", "method": {"name": "r²SCAN, with Löwdin's projections of the states", "program": "our DFT code", "known_error": "In our tests on 61 crystals, our DFT code and VASP agreed within 0.05 eV on a centre and 1 point on a share nine times in ten, but another choice of orbitals often changes a share by 10 to 60% of itself, and typically moves a centre by 0.1 eV, or by 0.3 for an early metal's d and 0.7 for a metal's p."}, "notes": ["Our DFT code projects the states on free atoms' orbitals, made orthogonal by Löwdin's method, and our own script averages over energy, so counts and shares are approximate.", "A shell's centre is the mean energy of the middle 80% of its filled states, over all its element's atoms, and its marks are the means around their 10% and 90% points. Its count includes its share of the bonds, so a formally empty shell has one too.", "Energies are from the Fermi level, and states are counted down to −12 eV, or −17 for Bi 6s, Bi 6p, Sb 5s and Sb 5p. A shell may have gaps between its marks, so its centre is a mean and needn't be a level. Weight in a distant band can pull a mark far out, and the centre too.", "Densities of states are of both spins, and are converged to about 5%, except beside narrow peaks and in dips. Those at the Fermi level are averaged over about 0.1 eV, so beside a steep edge they take in its tail.", "The rest of the states lies in shells that aren't named, such as most elements' outer s, or in no orbital, as between the atoms. Most metals' empty p shells aren't projected on, so their neighbours' counts and shares take in part of that weight.", "These states are calculated without spin–orbit coupling, which would split Bi 6p and Sb 5p."], "caution": "The crystal's structure or ground state is in some doubt; see the notes after the results.", "structure": {"cell": {"a": 4.049, "c": 5.659}, "sites": [["Rh", "2g", 0, 0, 0.2577], ["Bi", "1c", "1/3", "2/3", 0], ["Sb", "1f", "2/3", "1/3", 0.5]], "relaxed_in": "r²SCAN", "starting_structure": "a calculated one, made by putting other elements into a structure from the Materials Project or the Crystallography Open Database and relaxing it with the learned potential PET-OMat"}, "values": {"filled_shells": {"Rh 4d": {"electrons_per_atom": 8.5, "centre_eV": -2.65, "lower_mark_eV": -4.7, "upper_mark_eV": -1.1}, "Bi 6s": {"electrons_per_atom": 1.7, "centre_eV": -11.62, "lower_mark_eV": -12.5, "upper_mark_eV": -7.0}, "Bi 6p": {"electrons_per_atom": 3.1, "centre_eV": -3.77, "lower_mark_eV": -6.0, "upper_mark_eV": -1.0}, "Sb 5s": {"electrons_per_atom": 1.6, "centre_eV": -10.11, "lower_mark_eV": -11.0, "upper_mark_eV": -6.1}, "Sb 5p": {"electrons_per_atom": 3.1, "centre_eV": -3.99, "lower_mark_eV": -5.7, "upper_mark_eV": -1.2}}, "states_at_the_fermi_level_per_eV_per_atom": 0.52, "mean_states_per_eV_per_atom_in_ranges_from_the_fermi_level": {"−1.5 to 0 eV": 0.76, "−0.3 to 0 eV": 0.5, "0 to 0.3 eV": 0.55, "0 to 1.5 eV": 0.51}, "shares_at_the_fermi_level_percent": {"Rh 4d": 53, "Sb 5p": 19, "Bi 6p": 18, "Bi 6s": 4, "Sb 5s": 2, "the rest": 5}, "states_at_the_fermi_level_per_eV_per_atom_of_its_element": {"Rh 4d": 0.54, "Bi 6s": 0.072, "Bi 6p": 0.36, "Sb 5s": 0.051, "Sb 5p": 0.38}}, "ground_state": {"method": "r²SCAN", "program": "our DFT code", "energy_above_hull_meV_per_atom": 21, "magnetic_order": "none"}, "notes_on_the_results": {"notes": ["Within 1.5 eV of the Fermi level the density of states, per eV and atom and averaged over about 0.1 eV, is highest (1.76) at −1.40 eV. It stays above half of that from −2.33 to −1.12 eV, which reaches beyond those 1.5 eV. Within 1.5 eV of the Fermi level it is lowest (0.45) at +0.40 eV.", "The remaining notes are on the crystal's structure and ground state.", "The crystal lies 21 meV per atom above another structure of this formula, one from our own calculations in space group P2_1/m."]}, "run_times": {"this_property": ["Our DFT code, r²SCAN single point with density of states (4 atoms, 700 k-points, 4,332-point k-mesh for the density of states): 25 s on 4 vCPUs (AMD EPYC)."]}}